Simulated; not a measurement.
{"formula": "GdBiCuO4", "space_group": "I4mm", "property": "relaxed structure and formation energy", "method": {"name": "r²SCAN+rVV10", "program": "dft", "known_error": "On layered crystals in our tests, it missed measured formation enthalpies by 0.08 eV per atom and volumes by 1.9% on average. Its competing phases and elements may have used any of our builds. Put on one zero, their energies agreed within 0.13 meV per atom in nine of ten, but about one magnetic run in fifty ended in another state."}, "notes": ["A learned potential took the relaxation's first steps, and DFT finished it. No distortion of lower symmetry was looked for, except any that an order of spins or orbitals brings, so the crystal may be unstable against one.", "The values with spin–orbit coupling rest on a further run, with no atom moved and the spins started along c. All the others leave it out. In our tests on four compounds of Pb, formation energies lay 0.12 eV per atom below measured enthalpies on average without the coupling, and 0.03 below with it.", "The hull is built from a list of measured and predicted phases of these elements, in the same method. Most of those were relaxed by a learned potential and then loosely by DFT, which in a few left the potential's cell as it was.", "In our tests the cohesive energies of 22 transition metals missed by 0.4 eV per atom on average, and a compound carries its elements' errors in proportion.", "Without spin–orbit coupling, which lowers free atoms of Tl, Pb, Bi and Po, the cohesive energy is too high.", "A label such as O1 counts that element's sites, in the structure's order.", "Our list of phases has no other structure of this formula, so none was compared.", "r²SCAN binds monovalent Cu in oxides too weakly against divalent Cu and the metal, by about 0.1 eV for each Cu atom in our test against measurement. So it makes Cu₂O unstable against CuO and Cu, though the real one is stable.", "Its gap is called direct or indirect in the zone of the magnetic cell, which is twice as large as the crystal's primitive cell and folds its bands.", "Without a U, the gap in r²SCAN+rVV10 of a compound with moments on an open d shell can be several times too narrow.", "r²SCAN+rVV10 can choose the wrong magnetic order, or give one to a crystal that really has none."], "structure": {"cell": {"a": 3.877, "c": 12.405}, "sites": [["Gd", "2a", 0, 0, 0], ["Bi", "2a", 0, 0, 0.2991], ["Cu", "2a", 0, 0, 0.6309], ["O", "4b", 0, 0.5, 0.1205], ["O", "4b", 0, 0.5, 0.3903]], "relaxed_in": "r²SCAN+rVV10", "before_relaxation": {"source": "a calculated one, made by putting other elements into a structure from the Materials Project or the Crystallography Open Database and relaxing it with the learned potential PET-OMat", "space_group": "I4mm", "cell": {"a": 3.93, "c": 12.457}, "sites": [["Gd", "2a", 0, 0, 0], ["Bi", "2a", 0, 0, 0.298], ["Cu", "2a", 0, 0, 0.6321], ["O", "4b", 0, 0.5, 0.1219], ["O", "4b", 0, 0.5, 0.3911]]}}, "values": {"formation_energy_eV_per_atom": -2.054, "energy_above_hull_meV_per_atom": 26, "cohesive_energy_eV_per_atom": 5.25, "band_gap_eV": 0.26, "gap_is_direct": false, "least_direct_gap_eV": 0.84, "density_g_per_cm3": 8.8, "volume_Å3_per_atom": 13.32, "magnetic_order": "antiferromagnetic", "kind_of_order_is_decided_in_this_method": true, "net_moment_μB_per_formula_unit": 0.0, "formation_energy_with_spin_orbit_eV_per_atom": -1.989, "band_gap_with_spin_orbit_eV": 0.25, "dimensions_of_bonding": 2, "is_polar": true, "nearest_neighbours_Å": {"Cu–O": 1.94, "Bi–O": 2.24, "Gd–O": 2.37}, "neighbours": {"Gd": "8 O (4 at 2.37 and 4 at 2.45 Å) [GdO₈ cube]", "Bi": "8 O (4 at 2.24 and 4 at 2.94 Å)", "Cu": "4 O at 1.94 Å [CuO₄ square]", "O1": "2 Cu at 1.94 Å (172° apart), 2 Gd at 2.45 Å and 2 Bi at 2.94 Å", "O2": "2 Bi at 2.24 Å and 2 Gd at 2.37 Å"}, "shortest_distances_of_other_pairs_Å": {"Gd–Cu": 3.19, "Bi–Cu": 3.44, "Gd–Bi": 3.7, "Gd–Gd": 3.88, "Bi–Bi": 3.88, "Cu–Cu": 3.88}, "lowest_mixture_of_other_formulas": [{"formula": "Gd3Bi5O12", "space_group": "I-43m", "share_of_atoms": 0.571, "formation_energy_eV_per_atom": -2.291, "structure_is_by_analogy": true}, {"formula": "CuO", "space_group": "C2/c", "share_of_atoms": 0.229, "formation_energy_eV_per_atom": -0.803, "structure_is_from": "the Materials Project"}, {"formula": "Gd2CuO4", "space_group": "I4/mmm", "share_of_atoms": 0.2, "formation_energy_eV_per_atom": -2.939, "structure_is_from": "the Materials Project"}], "energy_above_that_mixture_meV_per_atom": 26}, "notes_on_the_results": {"notes": ["Through its 8 O, Gd shares a face with 1 Bi, edges with 4 Gd, 4 Bi and 4 Cu, and corners with 4 Bi. Through its 8 O, Bi shares a face with 1 Gd, edges with 4 Gd, 4 Bi and 4 Cu, and corners with 4 Gd. Through its 4 O, Cu shares edges with 4 Gd and 4 Bi, and corners with 4 Cu (Cu–O–Cu 172°).", "The strongest bonds, judged by their lengths, form layers, and the shortest contact between those is Bi–O at 2.94 Å. The longer bonds between the layers would make it count as three-dimensional if all were about 0.1 Å shorter, so calling it layered says little about how firmly the layers hold.", "The formation energy is relative to ferromagnetic hcp Gd, rhombohedral Bi, fcc Cu and O₂ molecules.", "Spin–orbit coupling changes the gap by at most a third, and on average narrows the direct gaps by under a third of the least one, so the bands are taken not to be inverted by it."]}, "run_times": {"relaxation_and_ground_state": ["r²SCAN+rVV10 single point, 8 runs (spin-polarised): from 12 s (7 atoms, 100 k-points) to 22 s (14 atoms, 128 k-points, light settings) on 4 vCPUs (Intel Xeon), summing to 2.0 min.", "r²SCAN+rVV10 single point, 8 runs (spin-polarised): from 5 s (14 atoms, 128 k-points, light settings) to 65 s (28 atoms, 128 k-points) on 16 vCPUs, summing to 2.9 min.", "r²SCAN+rVV10 relaxation, 4 runs (spin-polarised): from 13 s (7 atoms, 400 k-points, 6 steps) to 2.6 min (28 atoms, 128 k-points, 4 steps) on 16 vCPUs (Intel Xeon), summing to 3.8 min.", "r²SCAN+rVV10 single point with band energies, 3 runs (14 atoms, spin-polarised): from 15 s (72 k-points, bands at 13 k-points) to 79 s (256 k-points, bands at 42 k-points) on 16 vCPUs, summing to 2.3 min.", "r²SCAN+rVV10+SOC single point with band energies, 2 runs (14 atoms, 72 k-points): 15 s (bands at 13 k-points) and 53 s (with a search for the band edges over many further k-points) on 16 vCPUs.", "Together these used 2.8 vCPU-hours."]}}